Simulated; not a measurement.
{"formula": "P2N7H12Br", "space_group": "P-1", "property": "band gap", "method": {"name": "HSE06, without phonons or spin–orbit coupling, but for the values that name the coupling", "program": "dft", "known_error": "In our tests on crystals of molecules or rare-gas atoms, HSE06's gap was 2 to 4.6 eV narrower than our G₀W₀'s and 3.8 narrower than one measured band gap, though 0.3 above one edge of absorption."}, "structure": {"cell": {"a": 5.799, "b": 7.336, "c": 10.902, "alpha": 107.21, "beta": 104.43, "gamma": 90.58}, "sites": [["P", "2i", 0.0894, 0.3663, 0.1996], ["P", "2i", 0.2814, 0.6949, 0.4367], ["N", "2i", 0.1487, 0.1439, 0.1638], ["N", "2i", 0.1394, 0.4917, 0.3525], ["N", "2i", 0.1835, 0.8541, 0.3631], ["N", "2i", 0.201, 0.658, 0.8581], ["N", "2i", 0.2619, 0.7193, 0.5871], ["N", "2i", 0.2592, 0.4588, 0.1295], ["N", "2i", 0.428, 0.2628, 0.5402], ["H", "2i", 0.026, 0.0427, 0.1613], ["H", "2i", 0.0066, 0.8448, 0.3159], ["H", "2i", 0.1234, 0.6452, 0.5983], ["H", "2i", 0.2977, 0.5482, 0.8266], ["H", "2i", 0.2826, 0.7477, 0.95], ["H", "2i", 0.2613, 0.9908, 0.4067], ["H", "2i", 0.2596, 0.3863, 0.0342], ["H", "2i", 0.3159, 0.1037, 0.1664], ["H", "2i", 0.3165, 0.8469, 0.6598], ["H", "2i", 0.2839, 0.6032, 0.152], ["H", "2i", 0.3219, 0.3386, 0.4874], ["H", "2i", 0.3782, 0.257, 0.6223], ["Br", "2i", 0.3655, 0.1535, 0.837]], "relaxed_in": "r²SCAN+rVV10", "starting_structure": "a calculated one from the Materials Project"}, "values": {"band_gap_eV": 6.0, "gap_type": "direct", "valence_top_at": "Γ", "conduction_bottom_at": "Γ", "least_direct_gap_eV": 6.0, "band_gap_with_spin_orbit_eV": 5.98}, "ground_state": {"method": "r²SCAN+rVV10", "program": "dft", "energy_above_hull_meV_per_atom": 9, "band_gap_eV": 5.0, "magnetic_order": "none"}, "notes_on_the_results": {"notes": ["The gap with spin–orbit coupling is HSE06's, less the 0.02 eV that the coupling takes from the gap in r²SCAN on this structure."]}, "run_times": {"this_property": ["HSE06 single point with band energies (44 atoms, 18 k-points, bands at 6 k-points): 22 s on 16 vCPUs (AMD EPYC).", "r²SCAN single point, 2 runs (44 atoms): 4 s (24 k-points) and 16 s (96 k-points) on 16 vCPUs (AMD EPYC).", "r²SCAN single point with band energies, 2 runs (44 atoms, 24 k-points): 9 s (bands at 15 k-points) and 12 s (bands at 107 k-points) on 16 vCPUs (AMD EPYC).", "r²SCAN+SOC single point with band energies (44 atoms, 24 k-points, with a search for the band edges over many further k-points): 19 s on 16 vCPUs (AMD EPYC).", "Together these used 22 vCPU-minutes.", "Of these, the runs added for a study of the band edges with spin–orbit coupling (methods run: r²SCAN, r²SCAN+SOC) used 16 vCPU-minutes.", "A calculation may also rest on runs that weren't added for it."]}}